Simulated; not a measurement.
{"reaction": "[Mn(NH₃)₅(H₂O)]³⁺ + e⁻ ⇌ [Mn(NH₃)₅(H₂O)]²⁺", "what": "Reduction of Mn(III) with 5 × ammonia, at a net charge of +3, to Mn(II), with no proton", "ligand": {"name": "ammonia", "as_a_neutral_molecule": "NH₃", "SMILES_without_its_movable_protons,_and_with_its_donors_numbered": "[NH3:1]"}, "about": "An equilibrium in water at 25 °C and infinite dilution, of the sort that decides what wet etches, cleans and polishes dissolve and keep in solution. A complex here has one central atom, and is given in its lowest form found, with whatever number of bound waters that has. Ions and ligands are crossed to fill series, so many of these species would really precipitate, polymerise or react further, or form too slowly to be seen, and none of that is considered.", "series": ["Reduction of M(III) with 5 × ammonia, at a net charge of +3, to M(II), with no proton", "Reduction of Mn(III) with 5 × L, at a net charge of +3, to Mn(II), with no proton", "Reduction of Mn(III) with n × ammonia, at a net charge of +3, to Mn(II), with no proton", "Reduction of Mn(III) with 5 × ammonia, at a net charge of q, to Mn(II), with no proton"], "method": {"solvent": "There are two models of the water, both inside a continuum. The fuller one gives each solute 12 explicit outer waters, beyond any that are bound to its centre. The other has no outer waters. The continuum has no hydrogen bonds, and hydrates small or highly charged ions too weakly, so without outer waters a reaction that neutralises charge is often too favourable by many powers of ten.", "structures": "The learned potential OrbMol-v2, with a cheap continuum and corrections from DFT, searched the number of bound waters, the donors, the protons' places, the shape and the conformation. The lowest forms were then relaxed in B3LYP-D4 by PySCF, in C-PCM water with SMD's radii, with def2-SVP on H to F, def2-TZVP on heavier atoms (less the main groups' f functions), and diffuse functions on N, chalcogens and halogens. They were ranked by their free energy in ωB97M-V, the main method, less 8 kJ/mol for each bound water, which is our estimate of its gain from outer waters. The lowest was given outer waters, as were any close second and any likely form with one or two more bound waters, which may last only among outer ones. The lowest of those was then taken, by that method and the potential's vibrations, or by DFT's own where those were in doubt. It's used in every method. The model with no outer waters uses the form from which that cluster was begun, which needn't be its own lowest. Except under its clusters, a species is described below as it is with no outer waters.", "outer_waters": "The learned potential searched about 250 arrangements of the outer waters on that form, and B3LYP-D4 relaxed the whole of the likeliest cluster in which the solute keeps its protons and ligands. Its vibrations are from one-sided differences of DFT's forces, less the potential's estimate of their anharmonic error. A solute X has the chemical potential of X(H₂O)₁₂, less that of (H₂O)₁₂ at a twelfth of the liquid's concentration. One minimum so stands for the liquid's many arrangements. Bound waters may come off as it relaxes, which leaves more than 12 outer ones, and those further ones are subtracted at water's own chemical potential. The solute's conformation isn't searched again among the waters, so it may keep an inner hydrogen bond that they would really open. A free ligand, or an ion with only water's ligands, usually has the mean of two or three independent searches. Any CCSD(T) value with outer waters is ωB97M-V's, plus what CCSD(T) changes in the reaction without them, in which each proton is for this counted as H₃O⁺ less H₂O. There is none if a species has another form among the waters.", "free_energies": "All methods share the terms for nuclear motion: a rigid rotor with B3LYP-D4's unscaled harmonic vibrations, from differences of its forces, with Grimme's free-rotor entropy for modes under about 100 cm⁻¹. Small imaginary wavenumbers, which waters' nearly free turns often give, count as real. The terms include the spin's multiplicity and the symmetry number, which for a complex and its clusters is that of its donors on the nearest ideal polyhedron, halved if it's chiral and its ligand isn't. A linear complex has the whole molecule's, if that is larger. Other forms, conformers and orbital degeneracy aren't counted. Solutes are at 1 mol/L, and water is the pure liquid.", "stand_ins": "So it searched again, with a closed-shell element standing in for the centre, for the forms of [Mn(NH₃)₅(H₂O)]³⁺. DFT relaxed both results with the real element, and the second was taken if it was clearly lower or a new form.", "energies": "Final energies are single points by PySCF, in the def2-TZVPD basis with density fitting, in SMD's continuum of water at 25 °C, with SMD18's radii for Br and I and at least 2 Å for each metal. Elements past Kr have def2's scalar-relativistic core potentials, and there is no other relativity, no spin–orbit coupling and no counterpoise correction. The second continuum is C-PCM, with 1.2 times the van der Waals radii (1.32 Å for H, and at least 2.4 Å for metals) and no surface tensions. The values in a vacuum are on the same structures. There most ions with two or more negative charges don't bind their last electrons, which only the basis holds in. Open shells are unrestricted. Several fillings of the centre's open shell were tried where its levels lie close.", "water": "With outer waters, a water molecule's chemical potential is the step from (H₂O)₁₂ to (H₂O)₁₃, by the means of about 16 searches of each. Without them, it's that of one molecule in the continuum, at 55.34 mol/L.", "protons": "With outer waters, the proton's chemical potential is calculated, as the step from (H₂O)₁₂ to H⁺(H₂O)₁₂. Without them it isn't calculated: its hydration free energy is −1112.5 kJ/mol, which Tissandier and colleagues derived from measurements (as given by Kelly, Cramer and Truhlar, J. Phys. Chem. B 111, 408).", "electrons": "The electron is at the standard hydrogen electrode, with H₂ gas at 1 bar calculated in the same method.", "properties": "Charges, spins and Wiberg's bond orders are of ωB97M-V's orbitals in SMD, in intrinsic atomic orbitals that are built on the free atoms' Hartree–Fock orbitals. The frontier levels are that calculation's too, where the lowest empty one is often a diffuse state, and the dipole is about the centre of mass.", "tests": "Of 464 species that were searched again with twice the starts, 13 came out over 14 kJ/mol lower with outer waters, which is 2.5 powers of ten in a constant, and 13 as much higher. The largest fall was 25 kJ/mol. Of 925 searches of outer waters on ions that had several, 1 ended over 25 kJ/mol above their middle one, or the lower of two. Such a stray is left out, but wouldn't be noticed in a complex with a ligand, which nearly always has only one. In 189 reactions with no outer waters, ωB97M-V/def2-QZVPPD was 2.9 kJ/mol from the main method on average (4.2% of their free energies' mean size). In 189 reactions with no outer waters, ωB97M-V by Psi4 was 0.9 kJ/mol from the main method on average (1.3% of their free energies' mean size).", "runs": "The runs below include those on rival forms, whose warnings needn't apply to the forms that are used."}, "results": [{"model": "with 12 outer waters", "equation": "[Mn(NH₃)₅(H₂O)]³⁺ + e⁻ ⇌ [Mn(NH₃)₅(H₂O)]²⁺", "known_error": "Against 76 potentials that were measured, or follow from measured constants, ωB97M-V's values with 12 outer waters were 0.20 V off on average (34% of their mean size), with a mean error of +0.12. The other methods' average misses were: PBE0-D3(BJ) 0.19, r²SCAN-D4 0.31, CCSD(T) 0.08 (on 12). Between like-charged cases that differ only in the ion or the ligand, the 104 changes were off by 35% of their measured mean size, and 96% of the 83 of 0.2 V or more had the right sign. Within one oxidation state, the 46 changes were off by 14% of their measured mean size, and 100% of the 35 of 0.2 V or more had the right sign. The check of ωB97M-V, whose marks were 0.3 V, 50% and 85%, was passed. For the 11 with this case's charges, the mean error was +0.10, with a standard deviation of 0.11. For the 7 with this ion, the mean error was +0.19, with a standard deviation of 0.16. For the 5 with this ligand, the mean error was +0.09, with a standard deviation of 0.03.", "scatter": "Independent searches of one solute's outer waters scatter by about 6 kJ/mol, which here is a standard deviation of about 0.08 in the value.", "standard potential against the hydrogen electrode, in V": {"ωB97M-V": 0.88, "PBE0-D3(BJ)": 0.85, "r²SCAN-D4": 0.4}, "agreement": "The 3 methods agree in sign, and span 0.48, or 55% of ωB97M-V's value. They share the structures and the model of the water, whose errors aren't in that spread."}, {"model": "with no outer waters", "equation": "[Mn(NH₃)₅(H₂O)]³⁺ + e⁻ ⇌ [Mn(NH₃)₅(H₂O)]²⁺", "known_error": "Against 76 potentials that were measured, or follow from measured constants, ωB97M-V's values with no outer waters were 0.47 V off on average (83% of their mean size), with a mean error of +0.43. The other methods' average misses were: PBE0-D3(BJ) 0.36, r²SCAN-D4 0.27, LC-ωPBE-D3(BJ) 0.44, CCSD(T) 0.29 (on 12). Between like-charged cases that differ only in the ion or the ligand, the 104 changes were off by 29% of their measured mean size, and 99% of the 83 of 0.2 V or more had the right sign. Within one oxidation state, the 46 changes were off by 18% of their measured mean size, and 100% of the 35 of 0.2 V or more had the right sign. The check of ωB97M-V, whose marks were 0.3 V, 50% and 85%, was missed. For the 11 with this case's charges, the mean error was +0.71, with a standard deviation of 0.29. For the 7 with this ion, the mean error was +0.57, with a standard deviation of 0.27. For the 5 with this ligand, the mean error was +0.44, with a standard deviation of 0.12.", "standard potential against the hydrogen electrode, in V": {"ωB97M-V": 1.28, "PBE0-D3(BJ)": 0.96, "r²SCAN-D4": 0.56, "LC-ωPBE-D3(BJ)": 0.98}, "agreement": "The 4 methods agree in sign, and span 0.72, or 56% of ωB97M-V's value. They share the structures and the model of the water, whose errors aren't in that spread.", "in_another_continuum": {"ωB97M-V in C-PCM": 1.56}}], "free_energy's_parts_kJ_per_mol, with H₂ as the reductant": {"ωB97M-V energy in a vacuum": -3.2, "ωB97M-V SMD solvation": 1044.8, "the protons' cited hydration": -1112.5, "B3LYP-D4 nuclear motion, with spin and symmetry": -52.5, "total with no outer waters": -123.5, "ωB97M-V change to the model with outer waters": 38.3, "total with 12 outer waters": -85.2}, "species": [{"species": "[Mn(NH₃)₅(H₂O)]³⁺", "spin": "quintet", "spins_tried": ["quintet", "triplet"], "ωB97M-V_⟨S²⟩": 6.051, "coordination_number": 6, "shape": "octahedral", "opposite_each_other": ["H₂O and NH₃", "NH₃ and NH₃", "NH₃ and NH₃"], "bonds_to_the_centre": [{"donor": "NH₃", "B3LYP-D4_lengths_Å": [2.044, 2.046, 2.056, 2.058, 2.243], "ωB97M-V_bond_orders": [0.38, 0.38, 0.37, 0.37, 0.22]}, {"donor": "H₂O", "B3LYP-D4_lengths_Å": [2.294], "ωB97M-V_bond_orders": [0.14]}], "ωB97M-V_charges_e": {"Mn": 1.66, "NH₃, on average": 0.25, "H₂O": 0.08}, "ωB97M-V_spin_on_the_centre": 4.01, "most_positive_proton": {"on": "O", "ωB97M-V_charge_e": 0.434, "B3LYP-D4_bond_length_Å": 0.971}, "ωB97M-V_levels_eV": {"highest filled": -10.286, "lowest empty": -1.697}, "ωB97M-V_dipole_D": 1.53, "ωB97M-V_SMD_solvation_energy_kJ_per_mol": -1821.0, "B3LYP-D4_zero_point_energy_kJ_per_mol": 573.2, "symmetry_number": 4, "searched": {"relaxations by the learned potential": 660, "constitutions ranked by DFT": 14, "forms that DFT began to relax": 25}, "other_forms": [{"form": "[Mn(NH₃)₅]³⁺", "spin": "quintet", "shape": "square pyramidal", "donors": {"NH₃": 5}, "free_energy_above_it_with_no_outer_waters_kJ_per_mol": {"ωB97M-V": 26.2, "PBE0-D3(BJ)": 20.3, "r²SCAN-D4": 22.7, "LC-ωPBE-D3(BJ)": 19.3}}, {"form": "[Mn(NH₃)₅(H₂O)]³⁺", "spin": "triplet", "shape": "octahedral", "donors": {"NH₃": 5, "H₂O": 1}, "free_energy_above_it_with_no_outer_waters_kJ_per_mol": {"ωB97M-V": 42.5, "PBE0-D3(BJ)": 60.7, "r²SCAN-D4": 48.7, "LC-ωPBE-D3(BJ)": 39.4}}], "B3LYP-D4_harmonic_wavenumbers_cm⁻¹": "45 55 61 79 84 101 112 131 137 161 171 178 215 220 242 259 320 337 350 440 469 479 538 553 564 682 685 687 691 710 739 744 763 1208 1271 1280 1290 1302 1565 1568 1571 1573 1574 1578 1579 1582 1586 1591 1602 3424 3425 3427 3432 3442 3529 3532 3533 3534 3534 3536 3539 3540 3551 3554 3748 3824", "B3LYP-D4_atoms_Å": "Mn 0.000 0.000 0.000; N -1.318 -0.037 -1.565; H -2.051 0.672 -1.442; H -0.864 0.148 -2.466; H -1.787 -0.945 -1.653; N 1.197 1.373 -0.958; H 2.120 0.981 -1.177; H 0.802 1.714 -1.841; H 1.352 2.197 -0.366; N 1.084 -1.741 -0.908; H 1.932 -1.997 -0.393; H 1.375 -1.551 -1.871; H 0.501 -2.583 -0.943; N -1.252 -1.180 1.126; H -0.829 -2.096 1.315; H -2.158 -1.357 0.680; H -1.450 -0.748 2.036; N 1.276 0.066 1.595; H 1.288 -0.813 2.126; H 2.245 0.253 1.317; H 0.997 0.810 2.244; O -1.086 1.830 0.856; H -1.890 1.698 1.384; H -1.303 2.550 0.240", "forms_compared_with_outer_waters": {"about": "Each is from its own search, and as DFT left it. Their free energies are by ωB97M-V and the learned potential's vibrations, and are unsure by about 10 kJ/mol. ", "forms": [{"form": "[Mn(NH₃)₅(H₂O)]³⁺", "spin": "quintet", "shape": "octahedral", "donors": {"NH₃": 5, "H₂O": 1}, "free_energy_kJ_per_mol": 0}, {"form": "[Mn(NH₃)₅(H₂O)]³⁺", "spin": "triplet", "shape": "octahedral", "donors": {"NH₃": 5, "H₂O": 1}, "free_energy_kJ_per_mol": 33}]}, "its_clusters_with_outer_waters": [{"hydrogen_bonds_given_to_the_outer_waters": 13, "hydrogen_bonds_taken_from_them": 1, "ωB97M-V_charge_on_them_e": 0.44, "B3LYP-D4_bonds_to_the_centre_Å": {"NH₃": [2.04, 2.041, 2.049, 2.054, 2.265], "H₂O": [2.292]}, "ωB97M-V_chemical_potential_less_that_with_no_outer_waters_kJ_per_mol": -14.2}], "the_first_cluster's_B3LYP-D4_atoms_Å": "Mn 0.000 0.000 0.000; N -1.462 0.172 -1.414; H -1.996 1.039 -1.306; H -1.032 0.181 -2.353; H -2.121 -0.619 -1.373; N 1.137 1.425 -0.947; H 1.887 0.995 -1.492; H 0.600 2.019 -1.593; H 1.567 2.046 -0.252; N 0.761 -1.772 -1.188; H 1.291 -2.437 -0.620; H 1.383 -1.462 -1.939; H 0.002 -2.298 -1.627; N -1.144 -1.275 1.124; H -0.550 -2.001 1.550; H -1.856 -1.746 0.548; H -1.631 -0.770 1.876; N 1.536 -0.204 1.327; H 1.439 -1.065 1.883; H 2.427 -0.278 0.811; H 1.603 0.593 1.967; O -0.857 1.809 1.116; H -1.524 1.560 1.800; H -1.291 2.440 0.483; O 1.050 -3.040 2.117; H 1.236 -3.466 2.966; H 1.843 -3.214 1.552; O -3.062 -2.286 -0.924; H -4.023 -2.300 -0.799; H -2.865 -3.083 -1.440; O -0.523 -0.470 -6.451; H 0.084 -0.148 -7.136; H -0.539 -1.433 -6.573; O 3.819 -0.777 -0.513; H 3.548 -0.631 -1.449; H 4.747 -0.504 -0.464; O 3.265 -3.279 0.514; H 3.503 -2.415 0.097; H 3.283 -3.926 -0.206; O -1.786 3.499 -0.777; H -2.735 3.515 -0.973; H -1.346 3.291 -1.634; O 2.817 -0.303 -3.111; H 3.234 -0.909 -3.742; H 3.164 0.598 -3.337; O -2.538 0.734 2.977; H -3.492 0.876 2.879; H -2.347 0.945 3.905; O 0.127 0.343 -3.896; H -0.060 0.032 -4.812; H 1.047 0.073 -3.692; O -0.416 2.885 -3.110; H -0.211 2.011 -3.530; H 0.130 3.540 -3.568; O 1.574 3.014 1.710; H 0.638 2.723 1.642; H 1.533 3.967 1.875; O 3.610 2.268 -3.551; H 3.090 2.681 -4.258; H 3.373 2.769 -2.754"}, {"species": "[Mn(NH₃)₅(H₂O)]²⁺", "spin": "sextet", "spins_tried": ["sextet"], "ωB97M-V_⟨S²⟩": 8.752, "coordination_number": 6, "shape": "octahedral", "opposite_each_other": ["H₂O and NH₃", "NH₃ and NH₃", "NH₃ and NH₃"], "bonds_to_the_centre": [{"donor": "NH₃", "B3LYP-D4_lengths_Å": [2.273, 2.282, 2.282, 2.285, 2.286], "ωB97M-V_bond_orders": [0.18, 0.18, 0.18, 0.17, 0.17]}, {"donor": "H₂O", "B3LYP-D4_lengths_Å": [2.36], "ωB97M-V_bond_orders": [0.11]}], "ωB97M-V_charges_e": {"Mn": 1.41, "NH₃, on average": 0.1, "H₂O": 0.06}, "ωB97M-V_spin_on_the_centre": 4.8, "most_positive_proton": {"on": "O", "ωB97M-V_charge_e": 0.425, "B3LYP-D4_bond_length_Å": 0.97}, "ωB97M-V_levels_eV": {"highest filled": -8.39, "lowest empty": 0.57}, "ωB97M-V_dipole_D": 1.9, "ωB97M-V_SMD_solvation_energy_kJ_per_mol": -776.2, "B3LYP-D4_zero_point_energy_kJ_per_mol": 550.7, "symmetry_number": 4, "searched": {"relaxations by the learned potential": 440, "constitutions ranked by DFT": 5, "forms that DFT began to relax": 7}, "other_forms": [{"form": "[Mn(NH₃)₅]²⁺", "spin": "sextet", "shape": "trigonal bipyramidal", "donors": {"NH₃": 5}, "free_energy_above_it_with_no_outer_waters_kJ_per_mol": {"ωB97M-V": 9.4, "PBE0-D3(BJ)": 4.4, "r²SCAN-D4": 7.6, "LC-ωPBE-D3(BJ)": 2.9}}], "B3LYP-D4_harmonic_wavenumbers_cm⁻¹": "13i 19 26 36 42 59 72 84 87 107 113 113 118 133 138 193 227 284 304 308 316 322 426 428 432 447 456 481 482 486 494 502 519 1161 1164 1166 1166 1168 1587 1587 1588 1589 1589 1590 1590 1590 1591 1591 1593 3450 3450 3450 3451 3452 3562 3562 3563 3564 3564 3564 3565 3565 3565 3566 3760 3836", "B3LYP-D4_atoms_Å": "Mn 0.000 0.000 0.000; N 0.682 1.665 1.403; H 1.069 1.312 2.282; H 1.413 2.245 0.981; H -0.076 2.303 1.658; N 1.537 -1.416 0.922; H 1.817 -2.166 0.285; H 1.185 -1.873 1.767; H 2.399 -0.935 1.194; N -0.992 -1.727 -1.114; H -0.643 -2.646 -0.827; H -2.006 -1.750 -0.979; H -0.840 -1.666 -2.124; N 1.459 0.496 -1.670; H 1.840 -0.344 -2.114; H 2.265 1.031 -1.335; H 1.038 1.052 -2.419; N -1.588 1.401 -0.861; H -2.459 1.364 -0.326; H -1.294 2.381 -0.864; H -1.834 1.171 -1.827; O -1.498 -0.540 1.741; H -1.770 -1.471 1.788; H -1.194 -0.328 2.638", "its_clusters_with_outer_waters": [{"hydrogen_bonds_given_to_the_outer_waters": 6, "hydrogen_bonds_taken_from_them": 1, "ωB97M-V_charge_on_them_e": 0.22, "B3LYP-D4_bonds_to_the_centre_Å": {"NH₃": [2.274, 2.282, 2.283, 2.29, 2.301], "H₂O": [2.33]}, "ωB97M-V_chemical_potential_less_that_with_no_outer_waters_kJ_per_mol": 17.0}], "the_first_cluster's_B3LYP-D4_atoms_Å": "Mn 0.000 0.000 0.000; N 0.745 1.963 0.895; H 0.376 2.113 1.836; H 1.768 2.002 0.972; H 0.461 2.775 0.343; N 1.728 -1.179 0.933; H 1.392 -2.053 1.342; H 2.194 -0.665 1.683; H 2.453 -1.440 0.263; N -0.938 -1.943 -0.744; H -1.429 -2.452 -0.006; H -1.606 -1.811 -1.505; H -0.200 -2.566 -1.092; N 1.105 0.305 -1.964; H 0.984 -0.491 -2.595; H 2.116 0.417 -1.827; H 0.783 1.129 -2.477; N -1.863 1.134 -0.734; H -2.551 1.223 0.022; H -1.655 2.082 -1.055; H -2.339 0.665 -1.508; O -1.055 -0.393 2.040; H -1.123 -1.370 2.175; H -0.461 -0.090 2.773; O 1.715 -5.691 -3.235; H 2.458 -6.286 -3.046; H 1.857 -5.414 -4.154; O 0.452 -2.453 4.755; H -0.040 -2.678 5.558; H -0.117 -2.754 4.006; O -0.283 1.924 5.973; H 0.274 2.711 6.078; H -1.160 2.276 5.751; O 3.962 -2.262 -1.372; H 4.580 -2.624 -0.720; H 4.049 -1.278 -1.296; O 3.806 1.678 1.188; H 4.451 2.374 1.380; H 3.676 1.191 2.042; O -0.986 -3.095 2.491; H -1.790 -3.632 2.562; H -0.364 -3.606 1.906; O 0.678 0.177 4.062; H 0.334 0.795 4.750; H 0.596 -0.735 4.440; O 1.537 -3.574 -1.434; H 2.398 -3.093 -1.421; H 1.643 -4.302 -2.087; O 0.764 -4.493 0.993; H 1.085 -4.156 0.115; H 1.564 -4.707 1.495; O 4.076 0.453 -1.220; H 4.839 0.854 -1.661; H 4.033 0.875 -0.324; O 3.335 0.439 3.546; H 3.710 -0.443 3.687; H 2.369 0.351 3.758; O -3.482 0.896 2.018; H -2.612 0.434 2.096; H -3.396 1.681 2.578"}], "run_times": ["a search by a learned potential (OrbMol-v2, with a cheap continuum), with single points and forces by B3LYP-D4 in C-PCM water in PySCF, 3 runs (24 to 27 atoms): 162 to 277 s each on 16 vCPUs (AMD EPYC).", "relaxation of the likeliest forms by B3LYP-D4 in C-PCM water, in PySCF, 6 runs (21 to 27 atoms): 145 to 1,733 s each on 8 vCPUs (AMD EPYC, Intel Xeon).", "a search by a learned potential (OrbMol-v2, with a cheap continuum and a closed-shell stand-in for the centre), with single points and forces by B3LYP-D4 in C-PCM water in PySCF (27 atoms): 956 s on 16 vCPUs (Intel Xeon).", "a search by a learned potential (OrbMol-v2, with a cheap continuum), with single points by B3LYP-D4 in C-PCM water in PySCF (3 atoms): 18 s on 8 vCPUs (AMD EPYC).", "relaxation of the likeliest forms by B3LYP-D4 in C-PCM water, in PySCF (3 atoms): 17 s on 4 vCPUs (AMD EPYC).", "vibrations by B3LYP-D4 in C-PCM water, in PySCF, 2 runs (2 to 3 atoms): 5 to 7 s each on 4 vCPUs (AMD EPYC).", "def2-TZVPD single points in PySCF, in four functionals in SMD water, and in ωB97M-V also in C-PCM and a vacuum, 13 runs (2 to 24 atoms): 5 to 1,097 s each on 4 vCPUs (AMD EPYC, Intel Xeon).", "vibrations by B3LYP-D4 in C-PCM water, in PySCF, 6 runs (21 to 24 atoms): 381 to 708 s each on 16 vCPUs (AMD EPYC, Intel Xeon).", "a search of outer waters by a learned potential (OrbMol-v2, with a cheap continuum), 3 runs (60 atoms): 703 to 1,300 s each on 32 vCPUs (AMD EPYC, Intel Xeon).", "relaxation with outer waters by B3LYP-D4 in C-PCM water, in PySCF, 3 runs (60 atoms): 1,427 to 4,191 s each on 16 vCPUs (AMD EPYC, Intel Xeon).", "def2-TZVPD single points in PySCF, in three functionals in SMD water, 3 runs (60 atoms): 1,720 to 2,456 s each on 16 vCPUs (AMD EPYC, Intel Xeon).", "vibrations with outer waters by B3LYP-D4 in C-PCM water, in PySCF, 8 runs (60 atoms): 1,484 to 2,051 s each on 32 vCPUs (AMD EPYC, Intel Xeon).", "a search by a learned potential (OrbMol-v2, with a cheap continuum), with single points by B3LYP-D4 in C-PCM water in PySCF (24 atoms): 198 s on 16 vCPUs (AMD EPYC).", "relaxation by B3LYP-D4 in C-PCM water, in PySCF (2 atoms): 17 s on 4 vCPUs (AMD EPYC)."]}